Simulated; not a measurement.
{"formula": "Fe3Pa(BO3)4", "space_group": "P1", "property": "magnetic ground state among collinear orders", "method": {"name": "r²SCAN+U (U = 2.5 eV on Fe)", "program": "dft", "known_error": "On oxides and halides with a U in our tests, it told rightly whether a magnet has a net moment or is an antiferromagnet in 158 of 184, missed measured ordered moments by 0.3 μB on average, and gave an order to 10 of 11 that really have none."}, "notes": ["The moments are spins alone, and a site's is that within a sphere whose radius is about 0.4 of its atom's shortest bond.", "A label such as Fe1 counts that element's sites, in the structure's order.", "The values with spin–orbit coupling rest on a further run, with no atom moved and the spins started along c. All the others leave it out.", "Few compounds of Pa have been made, so a missing competing phase is likelier than usual.", "In our tests on oxides, the gap in r²SCAN with a U missed measured ones by 0.5 eV on average, and was about as often too wide as too narrow.", "With spin–orbit coupling a gap in r²SCAN+U is usually too narrow, so it needn't be nearer the real one than the gap without.", "With a U, an order of the d orbitals can distort a crystal far more than it really does."], "caution": "Some of these results are doubtful; see the notes after them.", "values": {"magnetic_order": "ferrimagnetic", "kind_of_order_is_decided_in_this_method": false, "net_moment_μB_per_formula_unit": 3.0, "magnetisation_T": 0.17, "site_moments_μB": {"Fe1": 3.47, "Fe3": -4.04, "Fe2": 3.45, "O5": -0.04, "O12": 0.04, "O8": -0.04, "O2": -0.04, "O1": 0.05, "O10": -0.06, "O7": -0.06, "O6": -0.07}, "with_spin_orbit": {"sizes_of_spin_moments_μB": {"Fe": {"from": 3.45, "to": 4.03}}, "net_spin_moment_μB_per_formula_unit": 3.01}, "without_it_on_the_same_k_points": {"sizes_of_spin_moments_μB": {"Fe": {"from": 3.45, "to": 4.04}}, "net_spin_moment_μB_per_formula_unit": 3.0}, "list_of_orders_from_another_structure_or_filling": [{"order": "spins opposed in none of the Fe–Fe pairs at 3.15 Å, all at 3.27 Å and none at 4.53 Å", "energy_meV_per_magnetic_atom": -8.5}, {"order": "spins opposed in none of the Fe–Fe pairs at 3.15 Å, all at 3.27 Å and all at 4.53 Å", "energy_meV_per_magnetic_atom": -5.0}, {"order": "spins opposed in none of the Fe–Fe pairs at 3.15 Å, none at 3.27 Å and all at 4.53 Å", "energy_meV_per_magnetic_atom": -4.7}, {"order": "parallel spins", "energy_meV_per_magnetic_atom": 0}, {"order": "spins opposed in all of the Fe–Fe pairs at 3.15 Å, all at 3.27 Å and all at 4.53 Å", "energy_meV_per_magnetic_atom": 5.8}, {"order": "the ground state's order (spins opposed in all of the Fe–Fe pairs at 3.15 Å, half at 3.27 Å and half at 4.53 Å)", "energy_meV_per_magnetic_atom": 10.8}]}, "structure": {"cell": {"a": 6.081, "b": 6.104, "c": 6.12, "alpha": 98.18, "beta": 104.5, "gamma": 105.97}, "sites": [["Fe", "1a", 0, 0, 0], ["Fe", "1a", 0.0644, 0.4427, 0.4222], ["Fe", "1a", 0.5306, 0.5488, 0.8726], ["Pa", "1a", 0.5621, 0.9636, 0.4623], ["B", "1a", 0.0266, 0.9437, 0.4724], ["B", "1a", 0.0338, 0.4997, 0.9305], ["B", "1a", 0.4818, 0.0428, 0.9265], ["B", "1a", 0.5784, 0.4932, 0.3838], ["O", "1a", 0.0479, 0.3568, 0.083], ["O", "1a", 0.1714, 0.507, 0.7804], ["O", "1a", 0.1867, 0.8297, 0.4437], ["O", "1a", 0.3757, 0.0059, 0.0975], ["O", "1a", 0.4547, 0.5541, 0.5269], ["O", "1a", 0.4771, 0.2077, 0.7945], ["O", "1a", 0.5821, 0.6251, 0.2184], ["O", "1a", 0.6012, 0.8976, 0.8581], ["O", "1a", 0.7003, 0.3399, 0.429], ["O", "1a", 0.8833, 0.633, 0.9301], ["O", "1a", 0.9203, 0.9329, 0.6445], ["O", "1a", 0.9393, 0.0601, 0.3191]], "relaxed_in": "r²SCAN+U (U = 2.5 eV on Fe)", "starting_structure": "a calculated one from the Alexandria database"}, "ground_state": {"method": "r²SCAN+U", "program": "dft", "energy_above_hull_meV_per_atom": 73}, "notes_on_the_results": {"notes": ["By their coarse meshes of k-points, the list's energies can be several meV off.", "The runs in the list of orders had another structure, spin state or filling of the orbitals than the ground state, so their energies don't measure the coupling of its spins.", "The crystal's relaxation moved far from the starting structure.", "The crystal's relaxation began in space group R32 with 20 atoms in the primitive cell, and didn't keep that symmetry.", "The magnetic order is undecided, since the order that was lowest in rougher runs has no final run on this structure. The values are for the lowest that has one. Spins are opposed in all of the Fe1–Fe3 pairs at 3.21 Å and in all of the Fe2–Fe3 pairs at 3.26 Å.", "This is the lowest state found from ten collinear starts. The list's distances and energies, per Fe, are from rougher runs with fewer k-points, on the structure to which parallel spins first relaxed. With the two compared states relaxed and with the full k-points, this state lies 7.3 meV per Fe below parallel spins. The order that is lowest in the list ends 137 meV per Fe above this one. It seems to lack the change of structure that this one has. So that difference may be no coupling of the spins, and the pattern of the opposed spins is in doubt. The list leaves out further states, from +6.7 up. In the list, the states at 0, +5.8 and +10.8 are metals.", "This order ends lower than in the list, after a relaxation that strains the crystal by up to 3.7% and shifts atoms by up to 0.42 Å.", "Parallel spins gain 139 meV per Fe by a distortion that changes the crystal's symmetry, to which an opposed order led, and the comparison allows for that.", "The electrons with a U may settle in several states, and this is the lowest that a search found in this cell. The orbitals with a U have less symmetry than the starting structure, and the atoms were free to follow."]}}